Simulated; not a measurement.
{"formula": "Rh2Ir9Pt", "space_group": "P4/mmm", "property": "Bader charges", "method": {"name": "r²SCAN, with Bader's analysis of the density", "program": "our DFT code", "known_error": "In our tests on over 100 crystals, our DFT code's and VASP's mean charges of an element differed by 0.01 e in the median, and by about 0.3 e at most, in perchlorates, where our DFT code's match a calculation with all the electrons."}, "notes": ["Sites are numbered by element in the order of the structure's list, and are given only where an element's atoms differ by 0.05 e or more.", "A Bader charge is not an oxidation state: in a salt it's usually smaller, and in an alloy it also counts how the atoms share the space.", "Our own script averages the atoms' charges, and gives any maximum of the density on a bond between two like atoms of a non-metal or metalloid to those atoms.", "Electrons between the atoms, as in an electride, count as an atom's unless the density has a maximum there.", "The values leave out spin–orbit coupling."], "structure": {"cell": {"a": 3.843, "c": 11.54}, "sites": [["Rh", "2g", 0, 0, 0.3336], ["Ir", "1c", 0.5, 0.5, 0], ["Ir", "2e", 0, 0.5, 0.5], ["Ir", "2h", 0.5, 0.5, 0.3344], ["Ir", "4i", 0, 0.5, 0.1696], ["Pt", "1a", 0, 0, 0]], "relaxed_in": "r²SCAN", "starting_structure": "a calculated one from the Alexandria database"}, "values": {"mean_charges_e": {"Rh": 0.17, "Ir": -0.02, "Pt": -0.14}, "charges_of_unlike_sites_e": {"Ir1": 0.02, "Ir2": -0.06, "Ir3": -0.04, "Ir4": -0.01}, "mean_basin_volumes_Å3": {"Rh": 12.7, "Ir": 14.5, "Pt": 14.6}}, "ground_state": {"method": "r²SCAN", "program": "our DFT code", "energy_above_hull_meV_per_atom": 42, "magnetic_order": "none"}, "run_times": {"this_property": ["Our DFT code, r²SCAN single point with Bader charges (12 atoms, 486 k-points): 59 s on 4 vCPUs (Intel Xeon)."]}}